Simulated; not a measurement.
{"material": "amorphous Si₀.₈Zn₀.₂O₁.₈ on 4H-SiC", "family": "amorphous insulators on GaN and silicon carbide", "design": {"channel": "4H-SiC", "host": "Si", "guest": "Zn", "share": 0.2, "nitrogen": 0}, "what": "one periodic stack of amorphous Si₀.₈Zn₀.₂O₁.₈ and 4H-SiC(0001), with two interfaces", "formula": "Zn8C120H24O84Si152", "method": "Quenched from the melt with the learned potential PET-MAD, and partly relaxed in r²SCAN with the channel's inner planes held. The barriers use this stack's line-up, HSE06 edges for the channel, and dielectric-dependent PBE0 edges for the vibrating glass. The channel is two mirrored halves, whose backs are capped with hydrogen and face each other across a gap.", "check_against_measurements": {"summary": "Barriers for holes were compared with 18 photoemission values from three groups, mostly of simple oxides on GaN. A change of insulator within one group's values was 0.63 eV off, against 1.03 eV for predicting no change, but among the metal oxides alone it was hardly better than predicting no change. Barriers for electrons failed the same check (1.6 eV off, no better than no change), and oxynitrides, the interface's own dipole and the other properties are unchecked.", "properties": {"barrier for holes": {"bar": "missed, with an error in a change of 0.63 eV, where 0.5 was allowed and predicting no change gives 1.03", "least_change_taken_as_resolved": "0.65 eV"}}, "failed": {"barrier for electrons": "an error in a change of 1.63 eV, against a bar of 0.50 and 1.60 for predicting no change"}}, "known_limit": "Against 12 measured cases on GaN and SiC, ten of this method's conduction edges were within about 0.8 eV, as often high as low. MgO's was about 3 eV too low, and that of an oxide of Al and Ti 1.5 eV too high. So a change in the barrier for electrons between insulators was no better than predicting none.", "caveats": ["By our own rule, a cell is partly crystallised if its cations' strongest Bragg peak is over half a perfect crystal's. Glassy ones have 0.15 to 0.4 of it, and some lie between.", "The hybrid's gaps of these glasses can miss those of real films by about 2 eV either way. Silica's is 9.9 eV against a measured 8.9 (Afanas'ev and Stesmans, 2000), and MgO's barriers on GaN are 2.3 eV for holes and 0.1 for electrons, against a measured 1.2 and 2.8 (Supardan and colleagues, 2019)."], "against_photoemission": "This very pair wasn't compared. In the check's SiO₂ on 4H-SiC, the insulator's conduction edge over the channel's valence edge is 0.13 eV above one group's measured value, and the barrier for holes is 0.88 eV above one group's measured value. This design may miss by another amount.", "quench_ps": 13.8, "partly_crystallised": false, "strongest_bragg_peak_of_the_cations": 0.217, "barriers_ev": {"electrons": 1.708, "holes": 3.436}, "r2scan_gap_at_one_k_point_ev": 2.165, "largest_force_left_ev_angstrom": 0.149, "structure_from_learned_potential": {"lattice_angstrom": [[9.228, 5.328, 0.0], [-9.228, 5.328, 0.0], [0.0, 0.0, 47.766]], "sites_fractional": [["Si", 0.9948, 0.497, 0.5752], ["Si", 0.1658, 0.8359, 0.5732], ["Si", 0.9982, 0.0028, 0.5718], ["Si", 0.1663, 0.3346, 0.5749], ["Si", 0.3313, 0.668, 0.5753], ["Si", 0.3351, 0.168, 0.5712], ["Si", 0.4998, 0.4991, 0.5753], ["Si", 0.6635, 0.8347, 0.5712], ["Si", 0.4987, 0.0003, 0.5721], ["Si", 0.6667, 0.3343, 0.5716], ["Si", 0.8287, 0.6736, 0.578], ["Si", 0.8313, 0.163, 0.5722], ["C", 0.1637, 0.6656, 0.5618], ["C", 0.3325, 0.9998, 0.5593], ["C", 0.1677, 0.1689, 0.5607], ["C", 0.3329, 0.5015, 0.5619], ["C", 0.4954, 0.8328, 0.5604], ["C", 0.5005, 0.3353, 0.5594], ["C", 0.6647, 0.6669, 0.5613], ["C", 0.8318, 0.0002, 0.5582], ["C", 0.6671, 0.1664, 0.5595], ["C", 0.8319, 0.5062, 0.5623], ["C", 0.9966, 0.8331, 0.5615], ["C", 0.9985, 0.3319, 0.561], ["Si", 0.1662, 0.6661, 0.5217], ["Si", 0.3331, 0.9997, 0.5203], ["Si", 0.1669, 0.1675, 0.5209], ["Si", 0.3332, 0.5004, 0.5218], ["Si", 0.4986, 0.8328, 0.5208], ["Si", 0.5002, 0.3342, 0.5205], ["Si", 0.6668, 0.666, 0.5215], ["Si", 0.8332, 0.0002, 0.5198], ["Si", 0.6669, 0.1665, 0.5203], ["Si", 0.8333, 0.5023, 0.5218], ["Si", 0.9984, 0.8322, 0.5214], ["Si", 1.0, 0.3332, 0.5213], ["C", 0.1667, 0.5, 0.5079], ["C", 0.3333, 0.8333, 0.5079], ["C", 0.1667, 1.0, 0.5079], ["C", 0.3333, 0.3333, 0.5079], ["C", 0.5, 0.6667, 0.5079], ["C", 0.5, 0.1667, 0.5079], ["C", 0.6667, 0.5, 0.5079], ["C", 0.8333, 0.8333, 0.5079], ["C", 0.6667, 1.0, 0.5079], ["C", 0.8333, 0.3333, 0.5079], ["C", 0.0, 0.6667, 0.5079], ["C", 0.0, 0.1667, 0.5079], ["Si", 0.1667, 0.5, 0.4683], ["Si", 0.3333, 0.8333, 0.4683], ["Si", 0.1667, 1.0, 0.4683], ["Si", 0.3333, 0.3333, 0.4683], ["Si", 0.5, 0.6667, 0.4683], ["Si", 0.5, 0.1667, 0.4683], ["Si", 0.6667, 0.5, 0.4683], ["Si", 0.8333, 0.8333, 0.4683], ["Si", 0.6667, 1.0, 0.4683], ["Si", 0.8333, 0.3333, 0.4683], ["Si", 0.0, 0.6667, 0.4683], ["Si", 0.0, 0.1667, 0.4683], ["C", 0.1667, 0.6667, 0.4551], ["C", 0.3333, 0.0, 0.4551], ["C", 0.1667, 0.1667, 0.4551], ["C", 0.3333, 0.5, 0.4551], ["C", 0.5, 0.8333, 0.4551], ["C", 0.5, 0.3333, 0.4551], ["C", 0.6667, 0.6667, 0.4551], ["C", 0.8333, 0.0, 0.4551], ["C", 0.6667, 0.1667, 0.4551], ["C", 0.8333, 0.5, 0.4551], ["C", 0.0, 0.8333, 0.4551], ["C", 0.0, 0.3333, 0.4551], ["Si", 0.1667, 0.6667, 0.4156], ["Si", 0.3333, 0.0, 0.4156], ["Si", 0.1667, 0.1667, 0.4156], ["Si", 0.3333, 0.5, 0.4156], ["Si", 0.5, 0.8333, 0.4156], ["Si", 0.5, 0.3333, 0.4156], ["Si", 0.6667, 0.6667, 0.4156], ["Si", 0.8333, 0.0, 0.4156], ["Si", 0.6667, 0.1667, 0.4156], ["Si", 0.8333, 0.5, 0.4156], ["Si", 0.0, 0.8333, 0.4156], ["Si", 0.0, 0.3333, 0.4156], ["C", 1.0, 0.5, 0.4025], ["C", 0.1667, 0.8333, 0.4025], ["C", 0.0, 0.0, 0.4025], ["C", 0.1667, 0.3333, 0.4025], ["C", 0.3333, 0.6667, 0.4025], ["C", 0.3333, 0.1667, 0.4025], ["C", 0.5, 0.5, 0.4025], ["C", 0.6667, 0.8333, 0.4025], ["C", 0.5, 1.0, 0.4025], ["C", 0.6667, 0.3333, 0.4025], ["C", 0.8333, 0.6667, 0.4025], ["C", 0.8333, 0.1667, 0.4025], ["Si", 1.0, 0.5, 0.3629], ["Si", 0.1667, 0.8333, 0.3629], ["Si", 0.0, 0.0, 0.3629], ["Si", 0.1667, 0.3333, 0.3629], ["Si", 0.3333, 0.6667, 0.3629], ["Si", 0.3333, 0.1667, 0.3629], ["Si", 0.5, 0.5, 0.3629], ["Si", 0.6667, 0.8333, 0.3629], ["Si", 0.5, 1.0, 0.3629], ["Si", 0.6667, 0.3333, 0.3629], ["Si", 0.8333, 0.6667, 0.3629], ["Si", 0.8333, 0.1667, 0.3629], ["C", 0.1667, 0.6667, 0.3497], ["C", 0.3333, 0.0, 0.3497], ["C", 0.1667, 0.1667, 0.3497], ["C", 0.3333, 0.5, 0.3497], ["C", 0.5, 0.8333, 0.3497], ["C", 0.5, 0.3333, 0.3497], ["C", 0.6667, 0.6667, 0.3497], ["C", 0.8333, 0.0, 0.3497], ["C", 0.6667, 0.1667, 0.3497], ["C", 0.8333, 0.5, 0.3497], ["C", 0.0, 0.8333, 0.3497], ["C", 0.0, 0.3333, 0.3497], ["H", 0.1667, 0.6667, 0.3273], ["H", 0.3333, 0.0, 0.3273], ["H", 0.1667, 0.1667, 0.3273], ["H", 0.3333, 0.5, 0.3273], ["H", 0.5, 0.8333, 0.3273], ["H", 0.5, 0.3333, 0.3273], ["H", 0.6667, 0.6667, 0.3273], ["H", 0.8333, 0.0, 0.3273], ["H", 0.6667, 0.1667, 0.3273], ["H", 0.8333, 0.5, 0.3273], ["H", 0.0, 0.8333, 0.3273], ["H", 0.0, 0.3333, 0.3273], ["Si", 0.0017, 0.5019, 0.0029], ["Si", 0.1728, 0.8337, 0.9982], ["Si", 0.9986, 0.0026, 0.9978], ["Si", 0.165, 0.3379, 0.9995], ["Si", 0.3341, 0.6688, 0.0038], ["Si", 0.3279, 0.1701, 0.9961], ["Si", 0.4961, 0.5014, 0.9983], ["Si", 0.6618, 0.8351, 0.9997], ["Si", 0.5089, 0.0141, 0.999], ["Si", 0.67, 0.3426, 0.0007], ["Si", 0.8355, 0.6708, 0.0001], ["Si", 0.8328, 0.1701, 0.0005], ["C", 0.1672, 0.6697, 0.0147], ["C", 0.3357, 0.0051, 0.0107], ["C", 0.1649, 0.1709, 0.012], ["C", 0.333, 0.5003, 0.0136], ["C", 0.5002, 0.8412, 0.0135], ["C", 0.4979, 0.3357, 0.0116], ["C", 0.6651, 0.6683, 0.012], ["C", 0.8307, 0.0007, 0.0125], ["C", 0.6701, 0.1754, 0.0138], ["C", 0.8361, 0.5056, 0.0142], ["C", 0.0048, 0.8366, 0.0114], ["C", 0.9998, 0.3338, 0.014], ["Si", 0.1665, 0.6679, 0.0535], ["Si", 0.3336, 0.0012, 0.0515], ["Si", 0.1665, 0.1675, 0.0518], ["Si", 0.3334, 0.4989, 0.053], ["Si", 0.5006, 0.8357, 0.0529], ["Si", 0.4988, 0.3334, 0.0518], ["Si", 0.6661, 0.6667, 0.0522], ["Si", 0.833, 1.0, 0.0522], ["Si", 0.667, 0.168, 0.053], ["Si", 0.8336, 0.501, 0.0533], ["Si", 0.0015, 0.8342, 0.0518], ["Si", 0.0, 0.3326, 0.0532], ["C", 0.1667, 0.5, 0.0658], ["C", 0.3333, 0.8333, 0.0658], ["C", 0.1667, 1.0, 0.0658], ["C", 0.3333, 0.3333, 0.0658], ["C", 0.5, 0.6667, 0.0658], ["C", 0.5, 0.1667, 0.0658], ["C", 0.6667, 0.5, 0.0658], ["C", 0.8333, 0.8333, 0.0658], ["C", 0.6667, 1.0, 0.0658], ["C", 0.8333, 0.3333, 0.0658], ["C", 0.0, 0.6667, 0.0658], ["C", 0.0, 0.1667, 0.0658], ["Si", 0.1667, 0.5, 0.1054], ["Si", 0.3333, 0.8333, 0.1054], ["Si", 0.1667, 1.0, 0.1054], ["Si", 0.3333, 0.3333, 0.1054], ["Si", 0.5, 0.6667, 0.1054], ["Si", 0.5, 0.1667, 0.1054], ["Si", 0.6667, 0.5, 0.1054], ["Si", 0.8333, 0.8333, 0.1054], ["Si", 0.6667, 1.0, 0.1054], ["Si", 0.8333, 0.3333, 0.1054], ["Si", 0.0, 0.6667, 0.1054], ["Si", 0.0, 0.1667, 0.1054], ["C", 0.1667, 0.6667, 0.1186], ["C", 0.3333, 0.0, 0.1186], ["C", 0.1667, 0.1667, 0.1186], ["C", 0.3333, 0.5, 0.1186], ["C", 0.5, 0.8333, 0.1186], ["C", 0.5, 0.3333, 0.1186], ["C", 0.6667, 0.6667, 0.1186], ["C", 0.8333, 0.0, 0.1186], ["C", 0.6667, 0.1667, 0.1186], ["C", 0.8333, 0.5, 0.1186], ["C", 0.0, 0.8333, 0.1186], ["C", 0.0, 0.3333, 0.1186], ["Si", 0.1667, 0.6667, 0.1581], ["Si", 0.3333, 0.0, 0.1581], ["Si", 0.1667, 0.1667, 0.1581], ["Si", 0.3333, 0.5, 0.1581], ["Si", 0.5, 0.8333, 0.1581], ["Si", 0.5, 0.3333, 0.1581], ["Si", 0.6667, 0.6667, 0.1581], ["Si", 0.8333, 0.0, 0.1581], ["Si", 0.6667, 0.1667, 0.1581], ["Si", 0.8333, 0.5, 0.1581], ["Si", 0.0, 0.8333, 0.1581], ["Si", 0.0, 0.3333, 0.1581], ["C", 1.0, 0.5, 0.1712], ["C", 0.1667, 0.8333, 0.1712], ["C", 0.0, 0.0, 0.1712], ["C", 0.1667, 0.3333, 0.1712], ["C", 0.3333, 0.6667, 0.1712], ["C", 0.3333, 0.1667, 0.1712], ["C", 0.5, 0.5, 0.1712], ["C", 0.6667, 0.8333, 0.1712], ["C", 0.5, 1.0, 0.1712], ["C", 0.6667, 0.3333, 0.1712], ["C", 0.8333, 0.6667, 0.1712], ["C", 0.8333, 0.1667, 0.1712], ["Si", 1.0, 0.5, 0.2108], ["Si", 0.1667, 0.8333, 0.2108], ["Si", 0.0, 0.0, 0.2108], ["Si", 0.1667, 0.3333, 0.2108], ["Si", 0.3333, 0.6667, 0.2108], ["Si", 0.3333, 0.1667, 0.2108], ["Si", 0.5, 0.5, 0.2108], ["Si", 0.6667, 0.8333, 0.2108], ["Si", 0.5, 1.0, 0.2108], ["Si", 0.6667, 0.3333, 0.2108], ["Si", 0.8333, 0.6667, 0.2108], ["Si", 0.8333, 0.1667, 0.2108], ["C", 0.1667, 0.6667, 0.2241], ["C", 0.3333, 0.0, 0.2241], ["C", 0.1667, 0.1667, 0.2241], ["C", 0.3333, 0.5, 0.2241], ["C", 0.5, 0.8333, 0.2241], ["C", 0.5, 0.3333, 0.2241], ["C", 0.6667, 0.6667, 0.2241], ["C", 0.8333, 0.0, 0.2241], ["C", 0.6667, 0.1667, 0.2241], ["C", 0.8333, 0.5, 0.2241], ["C", 0.0, 0.8333, 0.2241], ["C", 0.0, 0.3333, 0.2241], ["H", 0.1667, 0.6667, 0.2465], ["H", 0.3333, 0.0, 0.2465], ["H", 0.1667, 0.1667, 0.2465], ["H", 0.3333, 0.5, 0.2465], ["H", 0.5, 0.8333, 0.2465], ["H", 0.5, 0.3333, 0.2465], ["H", 0.6667, 0.6667, 0.2465], ["H", 0.8333, 0.0, 0.2465], ["H", 0.6667, 0.1667, 0.2465], ["H", 0.8333, 0.5, 0.2465], ["H", 0.0, 0.8333, 0.2465], ["H", 0.0, 0.3333, 0.2465], ["Si", 0.8477, 0.7705, 0.645], ["O", 0.9187, 0.7302, 0.7875], ["O", 0.1815, 0.5945, 0.927], ["O", 0.7839, 0.8219, 0.7203], ["Zn", 0.8718, 0.325, 0.6317], ["O", 0.9355, 0.1652, 0.8593], ["O", 0.6979, 0.6646, 0.8241], ["O", 0.8258, 0.1794, 0.9662], ["O", 0.5481, 0.6834, 0.9205], ["O", 0.1849, 0.4095, 0.8776], ["O", 0.7054, 0.2332, 0.9206], ["Si", 0.5015, 0.1655, 0.6174], ["O", 0.6817, 0.4468, 0.8545], ["O", 0.8272, 0.1253, 0.8081], ["Si", 0.2766, 0.7387, 0.9478], ["O", 0.6879, 0.989, 0.9245], ["Si", 0.6071, 0.3867, 0.7274], ["O", 0.1676, 0.3305, 0.6088], ["Si", 0.3725, 0.8975, 0.6802], ["O", 0.5456, 0.0459, 0.965], ["O", 0.2929, 0.9486, 0.6573], ["O", 0.1445, 0.8338, 0.7531], ["O", 0.6241, 0.2816, 0.7486], ["Si", 0.751, 0.8936, 0.748], ["O", 0.9023, 0.4681, 0.8252], ["Si", 0.5076, 0.5222, 0.9303], ["O", 0.9913, 0.7614, 0.7069], ["O", 0.5033, 0.2121, 0.6492], ["O", 0.1016, 0.637, 0.7899], ["O", 0.4781, 0.5004, 0.9639], ["Si", 0.8, 0.7698, 0.7997], ["O", 0.7399, 0.553, 0.7238], ["Si", 0.0728, 0.5536, 0.8195], ["O", 0.8175, 0.9091, 0.648], ["Zn", 0.297, 0.4021, 0.7282], ["Si", 0.4826, 0.8629, 0.8518], ["O", 0.5794, 0.3225, 0.6957], ["O", 0.2572, 0.2673, 0.6568], ["O", 0.0998, 0.2066, 0.7953], ["Si", 0.3343, 0.391, 0.8756], ["O", 0.1442, 0.4518, 0.8164], ["O", 0.5094, 0.4948, 0.6087], ["O", 0.2653, 0.8182, 0.7063], ["Si", 0.5715, 0.8286, 0.9352], ["O", 0.4632, 0.4903, 0.8547], ["O", 0.3397, 0.684, 0.6094], ["Si", 0.088, 0.7795, 0.7845], ["O", 0.8862, 0.4123, 0.8784], ["O", 0.5316, 0.393, 0.8084], ["O", 0.2544, 0.5054, 0.6523], ["Si", 0.8181, 0.7027, 0.7063], ["O", 0.1524, 0.6801, 0.8437], ["Si", 0.7612, 0.512, 0.9467], ["O", 0.1959, 0.8138, 0.9635], ["O", 0.4272, 0.7335, 0.8734], ["Si", 0.7865, 0.1136, 0.8414], ["O", 0.8285, 0.6557, 0.9659], ["Zn", 0.2407, 0.611, 0.8854], ["Zn", 0.6776, 0.1424, 0.7428], ["Si", 0.2785, 0.8432, 0.8305], ["O", 0.6572, 0.9549, 0.8503], ["O", 0.0173, 0.8375, 0.6503], ["O", 0.676, 0.8598, 0.6048], ["O", 0.8631, 0.289, 0.7218], ["Si", 0.086, 0.4396, 0.9467], ["O", 0.8216, 0.6949, 0.6129], ["Si", 0.934, 0.0752, 0.7938], ["O", 0.229, 0.2245, 0.8647], ["O", 0.9022, 0.9331, 0.8117], ["O", 0.7006, 0.7704, 0.7734], ["O", 0.6519, 0.3056, 0.6058], ["Si", 0.1673, 0.3347, 0.6434], ["O", 0.901, 0.0309, 0.7609], ["Si", 0.5967, 0.2103, 0.6764], ["O", 0.6888, 0.3681, 0.9667], ["Zn", 0.1429, 0.1298, 0.9409], ["O", 0.7555, 0.2556, 0.665], ["O", 0.7136, 0.2143, 0.8451], ["O", 0.1752, 0.8571, 0.6067], ["O", 0.644, 0.5021, 0.9244], ["O", 0.3252, 0.6569, 0.97], ["O", 0.4107, 0.7873, 0.6631], ["Si", 0.1537, 0.8295, 0.6399], ["O", 0.3835, 0.4117, 0.9086], ["Si", 0.1464, 0.3728, 0.7875], ["O", 0.3126, 0.1732, 0.9628], ["O", 0.0555, 0.1415, 0.9078], ["Si", 0.825, 0.9875, 0.6186], ["O", 0.9908, 0.9998, 0.9648], ["O", 0.6315, 0.824, 0.9663], ["O", 0.4083, 0.8133, 0.8195], ["Si", 0.69, 0.1151, 0.9443], ["O", 0.1558, 0.3569, 0.9641], ["Zn", 0.4564, 0.4197, 0.7773], ["O", 0.0558, 0.5756, 0.7294], ["O", 0.5184, 0.0466, 0.6893], ["Si", 0.1144, 0.7457, 0.7238], ["Si", 0.857, 0.3717, 0.9108], ["O", 0.4987, 0.0201, 0.6069], ["O", 0.8818, 0.5178, 0.9257], ["Si", 0.7901, 0.3857, 0.8504], ["Si", 0.0211, 0.4106, 0.7341], ["O", 0.9768, 0.0097, 0.6055], ["O", 0.9817, 0.4795, 0.6083], ["O", 0.4202, 0.8344, 0.93], ["O", 0.3789, 0.9438, 0.8563], ["O", 0.7677, 0.6732, 0.6727], ["Zn", 0.427, 0.3618, 0.637], ["O", 0.0126, 0.4985, 0.9688], ["O", 0.8224, 0.1368, 0.6078], ["O", 0.0249, 0.3722, 0.7666], ["O", 0.6465, 0.9558, 0.7406], ["O", 0.3599, 0.1706, 0.6056], ["Si", 0.5911, 0.4976, 0.8346], ["Si", 0.2908, 0.6623, 0.6423], ["O", 0.1308, 0.3843, 0.7141], ["O", 0.2957, 0.4465, 0.7701], ["O", 0.1465, 0.6767, 0.6464], ["O", 0.9821, 0.3398, 0.922], ["Zn", 0.9207, 0.2536, 0.6873], ["Si", 0.0793, 0.2153, 0.8785], ["O", 0.1971, 0.8941, 0.8083], ["O", 0.9985, 0.2571, 0.6525], ["O", 0.4665, 0.402, 0.7366]]}, "structure_after_r2scan": {"lattice_angstrom": [[9.228, 5.328, 0.0], [-9.228, 5.328, 0.0], [0.0, 0.0, 47.766]], "sites_fractional": [["Si", 0.9948, 0.4944, 0.5755], ["Si", 0.1663, 0.8345, 0.5736], ["Si", 0.9984, 0.0008, 0.5719], ["Si", 0.1667, 0.3323, 0.5746], ["Si", 0.3304, 0.665, 0.575], ["Si", 0.3354, 0.1665, 0.5716], ["Si", 0.5009, 0.4991, 0.575], ["Si", 0.6634, 0.8328, 0.5714], ["Si", 0.4984, 0.9984, 0.5723], ["Si", 0.6664, 0.3326, 0.5721], ["Si", 0.8295, 0.6715, 0.5777], ["Si", 0.8309, 0.1607, 0.5722], ["C", 0.1632, 0.6642, 0.562], ["C", 0.3323, 0.9984, 0.5595], ["C", 0.1678, 0.1668, 0.5608], ["C", 0.3327, 0.4997, 0.5617], ["C", 0.4954, 0.831, 0.5606], ["C", 0.5005, 0.3339, 0.5596], ["C", 0.6657, 0.6663, 0.5612], ["C", 0.8318, 0.9983, 0.5584], ["C", 0.667, 0.1651, 0.5597], ["C", 0.8319, 0.5039, 0.5626], ["C", 0.9976, 0.8319, 0.5617], ["C", 0.9986, 0.33, 0.5612], ["Si", 0.1658, 0.6657, 0.5218], ["Si", 0.3331, 0.9994, 0.5205], ["Si", 0.1671, 0.1669, 0.5209], ["Si", 0.3332, 0.5, 0.5217], ["Si", 0.4985, 0.8325, 0.5209], ["Si", 0.5002, 0.3339, 0.5206], ["Si", 0.667, 0.666, 0.5214], ["Si", 0.8332, 0.9999, 0.5199], ["Si", 0.6669, 0.1662, 0.5205], ["Si", 0.8332, 0.5018, 0.5219], ["Si", 0.9987, 0.832, 0.5215], ["Si", 0.9999, 0.3328, 0.5213], ["C", 0.1667, 0.5, 0.5079], ["C", 0.3333, 0.8333, 0.5079], ["C", 0.1667, 1.0, 0.5079], ["C", 0.3333, 0.3333, 0.5079], ["C", 0.5, 0.6667, 0.5079], ["C", 0.5, 0.1667, 0.5079], ["C", 0.6667, 0.5, 0.5079], ["C", 0.8333, 0.8333, 0.5079], ["C", 0.6667, 1.0, 0.5079], ["C", 0.8333, 0.3333, 0.5079], ["C", 0.0, 0.6667, 0.5079], ["C", 0.0, 0.1667, 0.5079], ["Si", 0.1667, 0.5, 0.4683], ["Si", 0.3333, 0.8333, 0.4683], ["Si", 0.1667, 1.0, 0.4683], ["Si", 0.3333, 0.3333, 0.4683], ["Si", 0.5, 0.6667, 0.4683], ["Si", 0.5, 0.1667, 0.4683], ["Si", 0.6667, 0.5, 0.4683], ["Si", 0.8333, 0.8333, 0.4683], ["Si", 0.6667, 1.0, 0.4683], ["Si", 0.8333, 0.3333, 0.4683], ["Si", 0.0, 0.6667, 0.4683], ["Si", 0.0, 0.1667, 0.4683], ["C", 0.1667, 0.6667, 0.4551], ["C", 0.3333, 0.0, 0.4551], ["C", 0.1667, 0.1667, 0.4551], ["C", 0.3333, 0.5, 0.4551], ["C", 0.5, 0.8333, 0.4551], ["C", 0.5, 0.3333, 0.4551], ["C", 0.6667, 0.6667, 0.4551], ["C", 0.8333, 0.0, 0.4551], ["C", 0.6667, 0.1667, 0.4551], ["C", 0.8333, 0.5, 0.4551], ["C", 0.0, 0.8333, 0.4551], ["C", 0.0, 0.3333, 0.4551], ["Si", 0.1667, 0.6667, 0.4156], ["Si", 0.3333, 0.0, 0.4156], ["Si", 0.1667, 0.1667, 0.4156], ["Si", 0.3333, 0.5, 0.4156], ["Si", 0.5, 0.8333, 0.4156], ["Si", 0.5, 0.3333, 0.4156], ["Si", 0.6667, 0.6667, 0.4156], ["Si", 0.8333, 0.0, 0.4156], ["Si", 0.6667, 0.1667, 0.4156], ["Si", 0.8333, 0.5, 0.4156], ["Si", 0.0, 0.8333, 0.4156], ["Si", 0.0, 0.3333, 0.4156], ["C", 1.0, 0.5, 0.4025], ["C", 0.1667, 0.8333, 0.4025], ["C", 0.0, 0.0, 0.4025], ["C", 0.1667, 0.3333, 0.4025], ["C", 0.3333, 0.6667, 0.4025], ["C", 0.3333, 0.1667, 0.4025], ["C", 0.5, 0.5, 0.4025], ["C", 0.6667, 0.8333, 0.4025], ["C", 0.5, 1.0, 0.4025], ["C", 0.6667, 0.3333, 0.4025], ["C", 0.8333, 0.6667, 0.4025], ["C", 0.8333, 0.1667, 0.4025], ["Si", 1.0, 0.5, 0.3629], ["Si", 0.1667, 0.8333, 0.3629], ["Si", 0.0, 0.0, 0.3629], ["Si", 0.1667, 0.3333, 0.3629], ["Si", 0.3333, 0.6667, 0.3629], ["Si", 0.3333, 0.1667, 0.3629], ["Si", 0.5, 0.5, 0.3629], ["Si", 0.6667, 0.8333, 0.3629], ["Si", 0.5, 1.0, 0.3629], ["Si", 0.6667, 0.3333, 0.3629], ["Si", 0.8333, 0.6667, 0.3629], ["Si", 0.8333, 0.1667, 0.3629], ["C", 0.1667, 0.6667, 0.3497], ["C", 0.3333, 0.0, 0.3497], ["C", 0.1667, 0.1667, 0.3497], ["C", 0.3333, 0.5, 0.3497], ["C", 0.5, 0.8333, 0.3497], ["C", 0.5, 0.3333, 0.3497], ["C", 0.6667, 0.6667, 0.3497], ["C", 0.8333, 0.0, 0.3497], ["C", 0.6667, 0.1667, 0.3497], ["C", 0.8333, 0.5, 0.3497], ["C", 0.0, 0.8333, 0.3497], ["C", 0.0, 0.3333, 0.3497], ["H", 0.1667, 0.6667, 0.3273], ["H", 0.3333, 0.0, 0.3273], ["H", 0.1667, 0.1667, 0.3273], ["H", 0.3333, 0.5, 0.3273], ["H", 0.5, 0.8333, 0.3273], ["H", 0.5, 0.3333, 0.3273], ["H", 0.6667, 0.6667, 0.3273], ["H", 0.8333, 0.0, 0.3273], ["H", 0.6667, 0.1667, 0.3273], ["H", 0.8333, 0.5, 0.3273], ["H", 0.0, 0.8333, 0.3273], ["H", 0.0, 0.3333, 0.3273], ["Si", 0.0016, 0.4994, 0.0031], ["Si", 0.173, 0.8315, 0.9984], ["Si", 0.9984, 0.0001, 0.9982], ["Si", 0.1659, 0.336, 0.0002], ["Si", 0.3343, 0.6669, 0.0039], ["Si", 0.3288, 0.1678, 0.9967], ["Si", 0.4974, 0.4994, 0.9989], ["Si", 0.6621, 0.8327, 0.0002], ["Si", 0.5085, 0.0108, 0.9994], ["Si", 0.6702, 0.3399, 0.0008], ["Si", 0.8359, 0.6679, 0.0001], ["Si", 0.8325, 0.1673, 0.001], ["C", 0.1672, 0.6675, 0.0147], ["C", 0.3358, 0.0028, 0.0109], ["C", 0.1653, 0.1687, 0.0123], ["C", 0.3341, 0.4992, 0.0139], ["C", 0.5002, 0.8387, 0.0137], ["C", 0.4987, 0.3335, 0.0118], ["C", 0.6664, 0.6667, 0.0121], ["C", 0.8308, 0.9987, 0.0127], ["C", 0.6697, 0.1731, 0.0139], ["C", 0.8362, 0.5033, 0.0143], ["C", 0.0046, 0.8342, 0.0114], ["C", 0.9997, 0.3317, 0.0141], ["Si", 0.1664, 0.6675, 0.0535], ["Si", 0.3337, 0.0006, 0.0516], ["Si", 0.1665, 0.1672, 0.0519], ["Si", 0.3335, 0.4987, 0.0531], ["Si", 0.5004, 0.8352, 0.053], ["Si", 0.499, 0.3329, 0.0519], ["Si", 0.6665, 0.6663, 0.0522], ["Si", 0.8329, 0.9996, 0.0523], ["Si", 0.6668, 0.1677, 0.053], ["Si", 0.8337, 0.5006, 0.0532], ["Si", 0.0014, 0.8335, 0.0518], ["Si", 0.9998, 0.3321, 0.0532], ["C", 0.1667, 0.5, 0.0658], ["C", 0.3333, 0.8333, 0.0658], ["C", 0.1667, 1.0, 0.0658], ["C", 0.3333, 0.3333, 0.0658], ["C", 0.5, 0.6667, 0.0658], ["C", 0.5, 0.1667, 0.0658], ["C", 0.6667, 0.5, 0.0658], ["C", 0.8333, 0.8333, 0.0658], ["C", 0.6667, 1.0, 0.0658], ["C", 0.8333, 0.3333, 0.0658], ["C", 0.0, 0.6667, 0.0658], ["C", 0.0, 0.1667, 0.0658], ["Si", 0.1667, 0.5, 0.1054], ["Si", 0.3333, 0.8333, 0.1054], ["Si", 0.1667, 1.0, 0.1054], ["Si", 0.3333, 0.3333, 0.1054], ["Si", 0.5, 0.6667, 0.1054], ["Si", 0.5, 0.1667, 0.1054], ["Si", 0.6667, 0.5, 0.1054], ["Si", 0.8333, 0.8333, 0.1054], ["Si", 0.6667, 1.0, 0.1054], ["Si", 0.8333, 0.3333, 0.1054], ["Si", 0.0, 0.6667, 0.1054], ["Si", 0.0, 0.1667, 0.1054], ["C", 0.1667, 0.6667, 0.1186], ["C", 0.3333, 0.0, 0.1186], ["C", 0.1667, 0.1667, 0.1186], ["C", 0.3333, 0.5, 0.1186], ["C", 0.5, 0.8333, 0.1186], ["C", 0.5, 0.3333, 0.1186], ["C", 0.6667, 0.6667, 0.1186], ["C", 0.8333, 0.0, 0.1186], ["C", 0.6667, 0.1667, 0.1186], ["C", 0.8333, 0.5, 0.1186], ["C", 0.0, 0.8333, 0.1186], ["C", 0.0, 0.3333, 0.1186], ["Si", 0.1667, 0.6667, 0.1581], ["Si", 0.3333, 0.0, 0.1581], ["Si", 0.1667, 0.1667, 0.1581], ["Si", 0.3333, 0.5, 0.1581], ["Si", 0.5, 0.8333, 0.1581], ["Si", 0.5, 0.3333, 0.1581], ["Si", 0.6667, 0.6667, 0.1581], ["Si", 0.8333, 0.0, 0.1581], ["Si", 0.6667, 0.1667, 0.1581], ["Si", 0.8333, 0.5, 0.1581], ["Si", 0.0, 0.8333, 0.1581], ["Si", 0.0, 0.3333, 0.1581], ["C", 1.0, 0.5, 0.1712], ["C", 0.1667, 0.8333, 0.1712], ["C", 0.0, 0.0, 0.1712], ["C", 0.1667, 0.3333, 0.1712], ["C", 0.3333, 0.6667, 0.1712], ["C", 0.3333, 0.1667, 0.1712], ["C", 0.5, 0.5, 0.1712], ["C", 0.6667, 0.8333, 0.1712], ["C", 0.5, 1.0, 0.1712], ["C", 0.6667, 0.3333, 0.1712], ["C", 0.8333, 0.6667, 0.1712], ["C", 0.8333, 0.1667, 0.1712], ["Si", 1.0, 0.5, 0.2108], ["Si", 0.1667, 0.8333, 0.2108], ["Si", 0.0, 0.0, 0.2108], ["Si", 0.1667, 0.3333, 0.2108], ["Si", 0.3333, 0.6667, 0.2108], ["Si", 0.3333, 0.1667, 0.2108], ["Si", 0.5, 0.5, 0.2108], ["Si", 0.6667, 0.8333, 0.2108], ["Si", 0.5, 1.0, 0.2108], ["Si", 0.6667, 0.3333, 0.2108], ["Si", 0.8333, 0.6667, 0.2108], ["Si", 0.8333, 0.1667, 0.2108], ["C", 0.1667, 0.6667, 0.2241], ["C", 0.3333, 0.0, 0.2241], ["C", 0.1667, 0.1667, 0.2241], ["C", 0.3333, 0.5, 0.2241], ["C", 0.5, 0.8333, 0.2241], ["C", 0.5, 0.3333, 0.2241], ["C", 0.6667, 0.6667, 0.2241], ["C", 0.8333, 0.0, 0.2241], ["C", 0.6667, 0.1667, 0.2241], ["C", 0.8333, 0.5, 0.2241], ["C", 0.0, 0.8333, 0.2241], ["C", 0.0, 0.3333, 0.2241], ["H", 0.1667, 0.6667, 0.2465], ["H", 0.3333, 0.0, 0.2465], ["H", 0.1667, 0.1667, 0.2465], ["H", 0.3333, 0.5, 0.2465], ["H", 0.5, 0.8333, 0.2465], ["H", 0.5, 0.3333, 0.2465], ["H", 0.6667, 0.6667, 0.2465], ["H", 0.8333, 0.0, 0.2465], ["H", 0.6667, 0.1667, 0.2465], ["H", 0.8333, 0.5, 0.2465], ["H", 0.0, 0.8333, 0.2465], ["H", 0.0, 0.3333, 0.2465], ["Si", 0.8515, 0.7672, 0.6447], ["O", 0.9246, 0.7014, 0.7886], ["O", 0.1827, 0.589, 0.9271], ["O", 0.8061, 0.813, 0.7201], ["Zn", 0.8737, 0.3174, 0.6315], ["O", 0.9423, 0.1439, 0.8593], ["O", 0.6895, 0.6235, 0.8211], ["O", 0.8246, 0.1737, 0.9666], ["O", 0.5499, 0.6773, 0.9213], ["O", 0.1879, 0.392, 0.8778], ["O", 0.7075, 0.226, 0.9208], ["Si", 0.5027, 0.1621, 0.6179], ["O", 0.7001, 0.4335, 0.8557], ["O", 0.8287, 0.0951, 0.809], ["Si", 0.2773, 0.7356, 0.9476], ["O", 0.6888, 0.9826, 0.9249], ["Si", 0.6295, 0.3714, 0.7288], ["O", 0.1697, 0.3254, 0.6085], ["Si", 0.3746, 0.8811, 0.6802], ["O", 0.5448, 0.0398, 0.9651], ["O", 0.2932, 0.9383, 0.6591], ["O", 0.146, 0.8072, 0.7532], ["O", 0.668, 0.2815, 0.7502], ["Si", 0.7682, 0.8771, 0.7481], ["O", 0.9115, 0.4384, 0.8251], ["Si", 0.5108, 0.5168, 0.9311], ["O", 0.0006, 0.7358, 0.7057], ["O", 0.5062, 0.2002, 0.6503], ["O", 0.1103, 0.6117, 0.79], ["O", 0.4814, 0.4961, 0.9645], ["Si", 0.8021, 0.7391, 0.7992], ["O", 0.7462, 0.541, 0.7232], ["Si", 0.0821, 0.5281, 0.8196], ["O", 0.8172, 0.9029, 0.6482], ["Zn", 0.326, 0.3925, 0.7322], ["Si", 0.4871, 0.8362, 0.8524], ["O", 0.5925, 0.3003, 0.6979], ["O", 0.265, 0.265, 0.6563], ["O", 0.1032, 0.1772, 0.799], ["Si", 0.3391, 0.3754, 0.8772], ["O", 0.1569, 0.4295, 0.8173], ["O", 0.5151, 0.4993, 0.6084], ["O", 0.2746, 0.8002, 0.7071], ["Si", 0.5721, 0.8226, 0.9356], ["O", 0.4733, 0.4672, 0.8567], ["O", 0.3354, 0.6735, 0.6092], ["Si", 0.0936, 0.7522, 0.7847], ["O", 0.8985, 0.3946, 0.8787], ["O", 0.5255, 0.3392, 0.8134], ["O", 0.2388, 0.4922, 0.6525], ["Si", 0.8303, 0.6891, 0.7054], ["O", 0.1583, 0.6557, 0.8437], ["Si", 0.7646, 0.5064, 0.9465], ["O", 0.1981, 0.8113, 0.9636], ["O", 0.4276, 0.7042, 0.8734], ["Si", 0.7904, 0.0893, 0.8423], ["O", 0.8316, 0.6498, 0.9658], ["Zn", 0.2379, 0.5929, 0.8858], ["Zn", 0.7065, 0.1321, 0.7444], ["Si", 0.2856, 0.8184, 0.8305], ["O", 0.6619, 0.9311, 0.8518], ["O", 0.0218, 0.8407, 0.6505], ["O", 0.6767, 0.8561, 0.6051], ["O", 0.8926, 0.2641, 0.722], ["Si", 0.0892, 0.4365, 0.9475], ["O", 0.8253, 0.6914, 0.613], ["Si", 0.9387, 0.0459, 0.7958], ["O", 0.2356, 0.2071, 0.8671], ["O", 0.9, 0.8995, 0.813], ["O", 0.7122, 0.7485, 0.7723], ["O", 0.6514, 0.304, 0.6065], ["Si", 0.1673, 0.3239, 0.6429], ["O", 0.9167, 0.0088, 0.7625], ["Si", 0.5997, 0.1908, 0.6764], ["O", 0.6902, 0.3638, 0.9667], ["Zn", 0.1459, 0.1242, 0.942], ["O", 0.7586, 0.2365, 0.6648], ["O", 0.7199, 0.192, 0.8463], ["O", 0.1785, 0.856, 0.6073], ["O", 0.6472, 0.4981, 0.9245], ["O", 0.3252, 0.6547, 0.97], ["O", 0.4088, 0.7716, 0.6622], ["Si", 0.1556, 0.8266, 0.6404], ["O", 0.3838, 0.4032, 0.9102], ["Si", 0.1592, 0.3433, 0.7894], ["O", 0.3146, 0.1692, 0.9633], ["O", 0.0542, 0.1279, 0.9089], ["Si", 0.8255, 0.9833, 0.6189], ["O", 0.9903, 0.9964, 0.9652], ["O", 0.6308, 0.82, 0.9668], ["O", 0.4161, 0.7892, 0.8198], ["Si", 0.6895, 0.1079, 0.9447], ["O", 0.1593, 0.3551, 0.9648], ["Zn", 0.4655, 0.3624, 0.7802], ["O", 0.065, 0.5519, 0.7298], ["O", 0.5236, 0.0272, 0.689], ["Si", 0.1212, 0.721, 0.7237], ["Si", 0.8613, 0.3615, 0.9114], ["O", 0.4989, 0.0171, 0.6072], ["O", 0.8825, 0.5085, 0.925], ["Si", 0.8012, 0.3644, 0.851], ["Si", 0.0484, 0.3927, 0.7341], ["O", 0.9769, 0.0062, 0.6058], ["O", 0.981, 0.4745, 0.6088], ["O", 0.4209, 0.8281, 0.9295], ["O", 0.3831, 0.9168, 0.8567], ["O", 0.7759, 0.6648, 0.6722], ["Zn", 0.4278, 0.3628, 0.6352], ["O", 0.0132, 0.4948, 0.9689], ["O", 0.8212, 0.1322, 0.6079], ["O", 0.048, 0.3507, 0.7668], ["O", 0.6665, 0.9434, 0.7415], ["O", 0.3626, 0.1703, 0.6062], ["Si", 0.5939, 0.4647, 0.8361], ["Si", 0.2837, 0.6502, 0.6416], ["O", 0.1711, 0.3847, 0.7157], ["O", 0.3133, 0.4079, 0.7742], ["O", 0.1439, 0.6717, 0.6465], ["O", 0.9861, 0.3318, 0.9233], ["Zn", 0.9169, 0.2257, 0.686], ["Si", 0.0842, 0.1991, 0.8794], ["O", 0.2039, 0.8685, 0.8081], ["O", 0.9978, 0.2359, 0.6517], ["O", 0.4828, 0.3686, 0.7404]]}, "definitions": "The barrier for holes is the channel's valence edge less the insulator's, and that for electrons is the insulator's conduction edge less the channel's. By our own rule, the glass's valence edge passes over one filled level for every 20 anions, which in oxides usually puts it 0.2 to 0.7 eV under the highest, and with nitrogen can put it further. Its conduction edge passes over up to as many empty levels that are spread over fewer than ten atoms.", "run_times": ["r²SCAN and HSE06 on the channel's crystal (8 atoms): 8 s on 16 vCPUs (Intel Xeon).", "melt, quench and vibrations of the glass with PET-MAD, 6 runs (112 atoms): 1,899 to 2,480 s each on 4 vCPUs (AMD EPYC).", "r²SCAN relaxation of the glass in the DFT code, 6 runs (112 atoms): 128 to 332 s each on 16 vCPUs (AMD EPYC).", "levels of the glass in the DFT code, once with HSE06 and twice with dielectric-dependent PBE0, 6 runs (112 atoms): 210 to 525 s each on 16 vCPUs (AMD EPYC, Intel Xeon).", "melt and quench of the insulator on the channel with PET-MAD, 10 runs (292 atoms): 626 to 8,616 s each on 16 vCPUs (AMD EPYC, Intel Xeon).", "r²SCAN relaxation of the stack in the DFT code, 10 runs (388 atoms): 151 to 370 s each on 16 vCPUs (AMD EPYC, Intel Xeon)."]}